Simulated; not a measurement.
{"material": "amorphous SiO₂/largely crystalline HfO₂ with an oxide layer of 50% Sr and 50% Ta", "family": "dipole layers between amorphous silica and largely crystalline hafnia", "design": {"dopant": "Ta", "codopant": "Sr", "share": 50}, "added_cations_1e14_per_cm2": {"Sr": 3.63, "Ta": 3.63}, "method": "Learned potentials made this structure. NEP89 quenched the two films, and PET-MAD relaxed them, and then, with every mass set to 25 u, melted the middle of the stack at 5000 K, held it at 3200 K for 4.5 ps, cooled it to 1400 K in 9 ps and then to 100 K, and relaxed it. r²SCAN at 500 eV (PAW, Γ point, dipole correction) then relaxed it for up to 12 steps, towards 0.12 eV/Å. Atoms tagged 0 stayed where the potentials put them, and those tagged 2 moved as one body. The undoped stacks' and crystalline oxides' values were calculated beforehand in the DFT code, with the same PAW files. A threshold shift is the vacuum step of a blank, which is the same stack with a layer of HfO₂, less this stack's.", "check_against_measurements": "This method missed its check: for six elements, differences between mean shifts were 0.32 V off, where 0.25 was allowed and predicting no change gives 0.44. That supports a large change's direction, and not its size. The other quantities are unchecked. Measured with Sr alone, in other stacks: the most negative of five caps of unknown dose (Kirsch et al., Applied Physics Letters, 2008), whose shifts were 0.25 to 0.6 V in size (Sivasubramani et al., VLSI Symposium 2007).", "limits": "There is no silicon channel, gate metal or fixed charge, and the layer was put at the interface by hand. The potentials have no explicit long-range electrostatics. PET-MAD's energies favour large dipoles more than r²SCAN's do, so it probably exaggerates differences between layers. The slab's free faces can set its gap. The melt's height is fixed by an assumed volume for each oxide, which the added thickness mostly repeats.", "note": "This is one small glass. Its step scatters from glass to glass by 0.6 to 1.2 V, depending on the layer, so only the mean of many is a prediction. A state's shares are as the DFT code divides it among the atoms, and another division would give other shares.", "zero_of_the_shifts": "The blank only adds HfO₂ to HfO₂, which should shift nothing, yet its vacuum step lies 0.26 ± 0.05 V from that of the stack with no layer, for an unknown cause. So the zero of these shifts is unsure by about that much, and those from the blank were mostly more negative than the measured ones.", "threshold_shift_of_all_cells_V": {"mean": -0.627, "standard_error": 0.074, "cells": 128, "mean_from_the_stack_with_no_layer": -0.362}, "r2SCAN": {"vacuum_step_hafnia_less_silica_eV": -1.093, "slab_gap_eV": 4.172, "highest_filled_state_shares": {"O": 0.95, "Si": 0.03, "Hf": 0.0, "Ta": 0.0, "Sr": 0.02}, "lowest_empty_state_shares": {"O": 0.36, "Si": 0.01, "Hf": 0.21, "Ta": 0.42, "Sr": 0.01}, "threshold_shift_V": -0.258, "largest_force_left_eV_per_angstrom": 2.028, "dopants": {"Sr": {"effective_coordination_number": 5.68, "oxygen_bond_angstrom": 2.532, "share_of_its_oxygens_on_Si": 0.63, "share_of_its_oxygens_on_Hf": 0.11}, "Ta": {"effective_coordination_number": 4.33, "oxygen_bond_angstrom": 1.912, "share_of_its_oxygens_on_Si": 0.29, "share_of_its_oxygens_on_Hf": 0.41}}, "Si_O_Si_bridges": 43, "oxygens_on_one_Si": 10, "O_O_bonds": 0}, "structure_from_the_learned_potentials": {"cell_angstrom": [10.5, 10.5, 29.0], "elements": "O O O O Si O O Si O Si O Si O O O O O Si Si O O Si Si Si O Si O O O Si O O O Si Si O O O Si O Si O O Si O Si O O Si O O O O O Si O O O O O O Si O Si Si O O O Si O O Si O O Hf O O O O O Hf O Hf Hf O O O Hf Hf O Hf Hf O O Hf Hf O O O O O O O O O Hf O O Hf Hf O O O O O O O Hf O O O Hf Hf Hf O Hf Hf O O O Hf O O O Hf O O O Hf O Hf O Hf O O O Ta O O O O O Sr O Sr O Sr Ta O O Sr O O O Ta Ta", "tags": "1110101011001110101010100111111101010000011100000000000110011100111100011122121222121121222221111111221212212122121121211121112222122112211121221111111111111111111111", "positions_angstrom": [[4.007, 5.378, 11.719], [7.373, 7.992, 9.623], [10.143, 0.28, 11.254], [5.884, 2.443, 5.388], [10.478, 4.297, 12.199], [0.564, 1.267, 5.303], [9.702, 3.053, 11.541], [8.22, 1.629, 8.188], [9.252, 6.388, 9.31], [4.474, 5.053, 10.237], [4.979, 0.571, 7.153], [3.121, 4.092, 7.57], [9.382, 2.77, 14.899], [1.373, 6.479, 8.979], [5.009, 8.578, 11.167], [8.508, 2.124, 5.148], [8.704, 0.13, 15.062], [9.2, 8.319, 5.765], [2.532, 7.472, 8.329], [8.0, 7.351, 5.159], [5.568, 0.939, 9.727], [5.835, 0.018, 8.406], [6.072, 4.724, 16.366], [1.862, 1.843, 8.665], [3.276, 1.653, 5.519], [5.741, 7.926, 9.809], [8.505, 1.828, 9.746], [3.414, 4.9, 8.969], [2.981, 7.958, 12.642], [3.32, 8.609, 11.227], [0.379, 5.49, 11.205], [2.248, 9.921, 11.229], [7.012, 6.582, 7.436], [0.173, 6.67, 10.055], [3.934, 6.487, 6.058], [3.066, 8.127, 9.686], [9.583, 1.3, 7.385], [5.411, 6.386, 5.363], [4.66, 1.943, 6.338], [0.157, 7.94, 5.116], [6.974, 6.236, 5.835], [0.67, 9.423, 13.254], [3.172, 1.878, 9.567], [9.872, 1.735, 10.596], [1.915, 0.639, 7.573], [9.534, 1.0, 5.781], [1.792, 3.168, 7.702], [2.84, 7.321, 5.198], [8.152, 7.243, 8.396], [7.395, 0.229, 8.0], [2.162, 9.77, 5.312], [4.149, 7.168, 7.499], [7.429, 4.682, 5.516], [3.195, 5.057, 6.283], [1.643, 8.293, 5.695], [4.204, 1.7, 11.976], [5.439, 6.327, 9.779], [9.048, 9.944, 5.514], [7.467, 2.858, 7.43], [2.969, 5.724, 14.888], [5.169, 3.534, 10.327], [10.464, 3.881, 14.535], [4.41, 3.12, 7.427], [1.981, 0.748, 5.928], [4.539, 1.994, 10.439], [0.619, 1.974, 9.638], [5.38, 9.008, 8.638], [1.007, 3.516, 13.258], [7.337, 3.072, 5.822], [9.196, 7.953, 7.368], [1.437, 8.235, 7.292], [0.655, 9.544, 11.67], [3.818, 8.637, 20.19], [0.411, 8.639, 20.182], [2.199, 0.538, 23.456], [0.447, 6.936, 23.88], [4.518, 4.341, 16.802], [2.203, 9.785, 21.872], [3.977, 0.712, 20.239], [5.7, 9.792, 21.869], [9.198, 0.539, 23.454], [5.7, 7.265, 22.069], [9.079, 10.089, 19.808], [5.699, 0.542, 23.453], [3.093, 2.846, 15.016], [6.841, 0.933, 16.691], [5.699, 2.015, 22.063], [7.55, 2.222, 18.327], [7.451, 8.379, 22.352], [7.45, 4.496, 23.826], [5.699, 5.791, 23.457], [0.451, 3.124, 22.354], [3.951, 4.496, 23.829], [9.293, 3.346, 18.236], [7.567, 7.395, 18.376], [0.452, 1.997, 18.375], [2.136, 6.153, 17.932], [0.171, 8.304, 16.23], [0.726, 4.411, 15.83], [4.117, 5.867, 19.555], [0.45, 4.494, 23.826], [9.2, 7.26, 22.06], [0.324, 0.7, 19.943], [7.453, 6.939, 23.879], [5.702, 2.976, 18.612], [7.45, 3.128, 22.352], [2.2, 7.257, 22.066], [9.267, 6.24, 18.149], [3.948, 8.377, 22.356], [9.256, 4.797, 19.703], [7.45, 9.746, 23.827], [0.448, 9.744, 23.823], [7.586, 3.405, 20.168], [2.2, 2.007, 22.065], [2.229, 0.966, 18.393], [7.549, 8.645, 20.185], [3.948, 6.937, 23.884], [5.817, 4.724, 19.722], [9.201, 2.01, 22.065], [4.847, 0.187, 17.966], [9.268, 8.831, 18.221], [2.212, 4.775, 19.641], [3.949, 3.128, 22.354], [3.739, 7.506, 18.318], [4.352, 8.069, 16.477], [2.139, 10.032, 19.819], [2.199, 5.788, 23.458], [5.699, 4.543, 21.871], [3.949, 1.687, 23.88], [3.951, 9.746, 23.829], [3.897, 2.02, 18.718], [7.448, 1.689, 23.878], [9.197, 9.788, 21.869], [6.449, 5.669, 17.683], [5.584, 9.908, 19.81], [9.2, 4.537, 21.868], [0.45, 1.686, 23.884], [3.807, 3.42, 20.224], [0.459, 7.411, 18.418], [0.567, 3.388, 20.094], [9.199, 5.79, 23.452], [6.04, 5.319, 14.897], [0.45, 8.374, 22.351], [2.202, 4.536, 21.873], [5.078, 9.954, 14.831], [7.121, 3.411, 16.425], [2.732, 4.309, 16.031], [7.258, 8.559, 16.568], [0.568, 0.702, 16.511], [0.531, 5.941, 19.914], [0.252, 8.119, 10.866], [9.163, 0.817, 18.023], [4.82, 3.701, 13.224], [7.443, 5.942, 19.949], [1.035, 7.214, 14.08], [2.114, 8.714, 18.278], [2.95, 0.555, 13.652], [7.717, 1.846, 15.184], [9.76, 5.045, 13.535], [7.252, 0.659, 19.68], [4.799, 7.231, 14.018], [5.686, 8.299, 18.564], [6.639, 2.097, 13.821], [2.253, 3.43, 18.012], [9.754, 9.939, 16.464], [5.647, 9.576, 16.514]]}, "structure_after_r2SCAN": {"cell_angstrom": [10.5, 10.5, 29.0], "elements": "O O O O Si O O Si O Si O Si O O O O O Si Si O O Si Si Si O Si O O O Si O O O Si Si O O O Si O Si O O Si O Si O O Si O O O O O Si O O O O O O Si O Si Si O O O Si O O Si O O Hf O O O O O Hf O Hf Hf O O O Hf Hf O Hf Hf O O Hf Hf O O O O O O O O O Hf O O Hf Hf O O O O O O O Hf O O O Hf Hf Hf O Hf Hf O O O Hf O O O Hf O O O Hf O Hf O Hf O O O Ta O O O O O Sr O Sr O Sr Ta O O Sr O O O Ta Ta", "tags": "1110101011001110101010100111111101010000011100000000000110011100111100011122121222121121222221111111221212212122121121211121112222122112211121221111111111111111111111", "positions_angstrom": [[4.192, 5.333, 11.692], [7.399, 7.995, 9.634], [10.102, 0.193, 11.406], [5.884, 2.443, 5.388], [10.525, 4.216, 12.076], [0.564, 1.267, 5.303], [9.756, 2.931, 11.529], [8.22, 1.629, 8.188], [9.267, 6.372, 9.266], [4.542, 5.033, 10.18], [4.979, 0.571, 7.153], [3.121, 4.092, 7.57], [10.174, 2.429, 14.748], [1.452, 6.509, 9.02], [5.015, 8.623, 11.077], [8.508, 2.124, 5.148], [9.171, -0.065, 14.333], [9.2, 8.319, 5.765], [2.552, 7.528, 8.314], [8.0, 7.351, 5.159], [5.574, 0.912, 9.711], [5.835, 0.018, 8.406], [6.712, 4.564, 15.762], [1.862, 1.843, 8.665], [3.276, 1.653, 5.519], [5.762, 7.944, 9.753], [8.51, 1.768, 9.755], [3.429, 4.885, 8.971], [3.09, 7.838, 12.501], [3.316, 8.674, 11.175], [0.344, 5.457, 11.123], [2.152, 9.892, 11.476], [7.012, 6.582, 7.436], [0.178, 6.664, 10.013], [3.934, 6.487, 6.058], [3.006, 8.387, 9.595], [9.583, 1.3, 7.385], [5.411, 6.386, 5.363], [4.66, 1.943, 6.338], [0.157, 7.94, 5.116], [6.974, 6.236, 5.835], [0.414, 8.968, 13.382], [3.168, 1.9, 9.574], [9.87, 1.598, 10.614], [1.915, 0.639, 7.573], [9.534, 1.0, 5.781], [1.792, 3.168, 7.702], [2.84, 7.321, 5.198], [8.152, 7.243, 8.396], [7.395, 0.229, 8.0], [2.162, 9.77, 5.312], [4.149, 7.168, 7.499], [7.429, 4.682, 5.516], [3.195, 5.057, 6.283], [1.643, 8.293, 5.695], [4.356, 1.668, 11.917], [5.442, 6.356, 9.715], [9.048, 9.944, 5.514], [7.467, 2.858, 7.43], [3.629, 5.571, 14.421], [5.244, 3.513, 10.218], [10.902, 3.778, 14.334], [4.41, 3.12, 7.427], [1.981, 0.748, 5.928], [4.571, 1.996, 10.381], [0.618, 1.784, 9.642], [5.421, 8.99, 8.563], [1.327, 3.661, 12.927], [7.337, 3.072, 5.822], [9.196, 7.953, 7.368], [1.437, 8.235, 7.292], [0.563, 9.417, 11.816], [4.502, 8.545, 19.496], [1.034, 8.536, 19.426], [2.868, 0.433, 22.752], [1.116, 6.832, 23.176], [5.171, 4.053, 16.172], [2.872, 9.68, 21.168], [4.611, 0.612, 19.514], [6.369, 9.687, 21.164], [9.867, 0.435, 22.75], [6.368, 7.16, 21.365], [9.842, 9.91, 18.985], [6.368, 0.437, 22.749], [3.43, 2.708, 14.689], [7.483, 0.778, 16.088], [6.368, 1.91, 21.359], [8.275, 2.086, 17.64], [8.119, 8.274, 21.648], [8.119, 4.392, 23.121], [6.368, 5.687, 22.753], [1.12, 3.02, 21.65], [4.62, 4.391, 23.125], [9.964, 3.283, 17.64], [8.224, 7.284, 17.655], [1.093, 1.986, 17.97], [2.895, 5.958, 17.23], [0.904, 7.677, 15.632], [1.271, 4.523, 15.452], [4.785, 5.766, 18.939], [1.118, 4.39, 23.121], [9.869, 7.155, 21.355], [1.008, 0.6, 19.407], [8.121, 6.834, 23.175], [6.387, 2.745, 17.977], [8.119, 3.024, 21.647], [2.868, 7.153, 21.362], [9.878, 6.11, 17.495], [4.617, 8.272, 21.652], [9.869, 4.742, 19.06], [8.119, 9.642, 23.123], [1.117, 9.639, 23.119], [8.234, 3.289, 19.489], [2.868, 1.903, 21.36], [2.796, 0.835, 17.63], [8.279, 8.52, 19.442], [4.616, 6.833, 23.18], [6.474, 4.559, 19.03], [9.87, 1.906, 21.36], [5.452, 0.046, 17.27], [9.952, 8.708, 17.346], [2.918, 4.713, 19.041], [4.618, 3.023, 21.65], [4.432, 7.388, 17.665], [4.982, 7.964, 15.818], [2.8, 9.906, 19.099], [2.868, 5.683, 22.754], [6.368, 4.438, 21.166], [4.618, 1.583, 23.176], [4.62, 9.641, 23.125], [4.536, 1.895, 17.999], [8.117, 1.584, 23.174], [9.866, 9.683, 21.165], [7.022, 5.53, 17.073], [6.27, 9.833, 19.104], [9.869, 4.432, 21.164], [1.118, 1.581, 23.179], [4.503, 3.302, 19.53], [1.11, 7.262, 17.62], [1.208, 3.272, 19.513], [9.868, 5.686, 22.747], [6.626, 5.257, 14.344], [1.119, 8.269, 21.647], [2.871, 4.432, 21.169], [5.73, 9.858, 14.197], [7.798, 3.29, 15.809], [3.294, 4.267, 15.637], [7.845, 8.278, 15.818], [1.539, -0.057, 15.302], [1.204, 5.808, 19.186], [0.246, 8.08, 10.865], [10.107, 0.736, 17.178], [5.318, 3.574, 12.999], [8.071, 5.822, 19.289], [1.504, 6.558, 13.593], [2.794, 8.545, 17.604], [3.459, 0.406, 13.716], [8.377, 1.636, 14.586], [9.855, 4.792, 13.486], [8.002, 0.496, 18.906], [5.256, 7.098, 13.404], [6.36, 8.226, 17.877], [7.346, 2.064, 13.214], [2.857, 3.314, 17.504], [10.599, 9.469, 15.286], [6.325, 9.424, 15.843]]}, "run_times": ["melt and quench of 2 cells with the learned potential PET-MAD, 64 runs (166 atoms): 3,141 to 6,192 s each on 4 vCPUs (AMD EPYC).", "r²SCAN relaxation, 128 runs (166 atoms): 117 to 1,399 s each on 16 vCPUs (AMD EPYC, Intel Xeon).", "HSE06 single point, 4 runs (166 atoms): 472 to 750 s each on 16 vCPUs (AMD EPYC, Intel Xeon)."]}